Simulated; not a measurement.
{"property": "how strain changes a hop's barrier", "host": "germanium", "formula": "Ge", "defect": "an interstitial Na", "symbol": "Na_i", "method": "Plane-wave PAW DFT, in a supercell of 256 sites with one k-point away from Γ, Gaussian smearing of 0.01 eV and no symmetry, at 0 K and without vibrations, dispersion or spin–orbit coupling. The starts are the lowest form and the highest saddle of the lowest path for long-range travel that a search with elastic bands had found in r²SCAN, without strain and with an older build. r²SCAN relaxed the atoms to 0.005 eV/Å without strain, and to 0.01 at each strain of the series. The saddle, to twice those forces, came from a minimum-mode search that tested its curvature and order once but not its ends, and was mostly followed by relaxations across that mode and our own Newton steps along it. HSE06 and PBEsol each moved the atoms again, without strain. Each method has its own lattice and elastic constants, and its cutoff's middle is 450 eV in r²SCAN, 390 eV in HSE06 and 390 eV in PBEsol. Each relaxed cell was searched for lower electronic states. A strained one starts from the unstrained structure and magnetic order, so another form may come lower under strain. Dipoles come from the stress less the perfect supercell's, averaged over the defect's own symmetry. Charged formation energies have Kumagai and Oba's correction, with r²SCAN's static permittivity and its slope in the strain. Their dipoles take the band edge's own slope, in place of the program's estimated offset. A barrier is a plain difference of energies.", "known_error": "This kind missed its check against measurements. The main methods missed five measured migration volumes, all small, by 93% of their mean size on average. Only one was in a host with a gap, germanium, where r²SCAN has the right sign but over twice the size. No saddle's anisotropy was checked. A migration volume can depend on the supercell's size, mostly in oxides and Ge. In r²SCAN a larger supercell changed 13 of 77 migration volumes by over 10% and 0.5 Å³, with a median of 19% among those. Ten of them were among the 32 in oxides, and two among the five in Ge.", "definitions": "Strain and stress are positive in tension. The conventional cell's a lies along x and its b in the plane of x and y, and tensors are listed as xx, yy, zz, yz, xz and xy. The elastic dipole is minus the formation energy's slope in the strain, with the atoms' chemical potentials fixed. The relaxation volume is that energy's slope in the pressure, where 1 Å³ is 6.24 meV/GPa. It's the crystal's change of volume at a fixed number of sites. An atom's listed neighbours are only its nearest, and may leave out bonds that are over about a tenth longer. A charged defect's values depend on where its electrons go, and have the Fermi level tied to the valence band's top unless they name the conduction band. Where a strain splits either edge, dipoles and slopes take its mean. Germanium's gap and conduction edge are taken at L, as in the real crystal, though a method can put Γ lower. The barrier is the saddle's energy over the lowest form's, which needn't lie beside it, and leaves out the defect's formation. The migration dipole is the saddle's less the mean over the lowest form's orientations, and a positive migration volume means that pressure raises the barrier. Under biaxial strain the crystal is a film on the named plane with a free face, and under uniaxial stress a bar along the named direction with free sides, both by linear elasticity. Slopes are for the printed orientation under each equivalent plane or direction. The series takes at each sign the one that lowers the energy most, as if the defect could turn, and does so for the form and the saddle separately, so it gives the easiest copy of this hop, which needn't be enough for long-range travel. The barrier's slopes hold only while a strain splits the lowest form's orientations by less than kT.", "notes": ["In this host relaxation volumes, and the slopes that follow from them, depend on the supercell's size. In r²SCAN a larger supercell changed 9 of 13 tested states' relaxation volumes in this host by 12 to 36%.", "This charge needn't be the stable one at a given Fermi level."], "host_crystal": {"space_group": "Fd-3m", "a_b_c_Å": {"r²SCAN": [5.676, 5.676, 5.676], "HSE06": [5.686, 5.686, 5.686], "PBEsol": [5.676, 5.676, 5.676]}, "volume_per_atom_Å3": {"r²SCAN": 22.86, "HSE06": 22.98, "PBEsol": 22.85}, "bulk_modulus_GPa": {"r²SCAN": 72, "HSE06": 72, "PBEsol": 68}, "elastic_constants_in_r²SCAN_GPa": {"C11": 127, "C12": 44, "C44": 67}, "band_gap_eV": {"r²SCAN": 0.43, "HSE06": 0.74, "PBEsol": 0.09}, "gap_under_pressure_meV_per_GPa": {"r²SCAN": 46.5, "HSE06": 50.6, "PBEsol": 44.1}}, "lowest_form": {"charge": 1, "net_spin_μB": 0, "structure_in_r²SCAN": {"point_group_within_0.04_Å": "-43m", "in_words": "One Na lies between the sites, with 4 Ge at 2.61 Å and 6 Ge at 2.89 Å.", "nearest_atoms_Å": ["Na 0.00 0.00 0.00", "Ge -1.51 -1.51 1.51", "Ge 1.51 1.51 1.51", "Ge 1.51 -1.51 -1.51", "Ge -1.51 1.51 -1.51", "Ge 0.00 0.00 -2.89", "Ge 0.00 -2.89 0.00", "Ge 2.89 0.00 0.00", "Ge -2.89 0.00 0.00", "Ge 0.00 2.89 0.00", "Ge 0.00 0.00 2.89"]}, "Bader_charges_and_volumes_in_r²SCAN": "Na +0.79 e and 7.2 Å³", "elastic_dipole_eV": {"r²SCAN": [8.0, 8.0, 8.0, 0.0, 0.0, 0.0], "HSE06": [7.8, 7.8, 7.8, 0.0, 0.0, 0.0], "PBEsol": [7.6, 7.6, 7.6, 0.0, 0.0, 0.0]}, "relaxation_volume_Å3": {"r²SCAN": 17.9, "HSE06": 17.3, "PBEsol": 17.9}, "relaxation_volume_with_the_Fermi_level_at_the_conduction_band_Å3": {"r²SCAN": 25.4, "HSE06": 25.4, "PBEsol": 25.0}}, "saddle": {"charge": 1, "net_spin_μB": 0, "structure_in_r²SCAN": {"point_group_within_0.04_Å": "-3m", "in_words": "One Na lies between the sites, with 6 Ge at 2.55 Å.", "nearest_atoms_Å": ["Na 0.00 0.00 0.00", "Ge -0.80 -2.29 -0.80", "Ge 0.80 2.29 0.80", "Ge 2.29 0.80 -0.80", "Ge 0.80 -0.80 -2.29", "Ge -0.80 0.80 2.29", "Ge -2.29 -0.80 0.80"]}, "Bader_charges_and_volumes_in_r²SCAN": "Na +0.78 e and 7.5 Å³", "elastic_dipole_eV": {"r²SCAN": [10.1, 10.1, 10.1, 2.9, -2.9, 2.9], "HSE06": [9.8, 9.8, 9.8, 2.9, -2.9, 2.9], "PBEsol": [9.5, 9.5, 9.5, 2.7, -2.7, 2.7]}, "relaxation_volume_Å3": {"r²SCAN": 22.6, "HSE06": 21.8, "PBEsol": 22.3}, "relaxation_volume_with_the_Fermi_level_at_the_conduction_band_Å3": {"r²SCAN": 30.0, "HSE06": 29.9, "PBEsol": 29.4}}, "hop": {"largest_moves_between_its_ends": "Na by (1.4, -1.4, 1.4) Å", "barrier_eV": {"r²SCAN": 0.97, "HSE06": 0.96, "PBEsol": 0.89}, "migration_dipole_eV": {"r²SCAN": [2.1, 2.1, 2.1, 2.9, -2.9, 2.9], "HSE06": [2.0, 2.0, 2.0, 2.9, -2.9, 2.9], "PBEsol": [1.9, 1.9, 1.9, 2.7, -2.7, 2.7]}, "migration_volume_Å3": {"r²SCAN": 4.6, "HSE06": 4.5, "PBEsol": 4.4}, "slopes_of_the_barrier": {"meV_per_%_of_biaxial_strain": {"(0 0 1), (0 1 0), (1 0 0)": {"r²SCAN": -27, "HSE06": -27, "PBEsol": -22}}, "meV_per_%_of_strain_under_uniaxial_stress": {"[1 1 0], [1 0 -1], [0 1 1]": {"r²SCAN": -43, "HSE06": -43, "PBEsol": -39}, "[1 -1 0], [1 0 1], [0 1 -1]": {"r²SCAN": 17, "HSE06": 17, "PBEsol": 18}}}, "classical_rates_with_an_assumed_prefactor_of_1e13_per_s": {"at_400_°C": {"log10_of_hops_per_s": {"r²SCAN": 5.7, "HSE06": 5.8, "PBEsol": 6.4}, "factor_at_1_GPa_of_pressure": {"r²SCAN": 0.61, "HSE06": 0.62, "PBEsol": 0.62}, "range_of_the_methods_in_decades": 0.6}}}, "agreement_of_the_methods": "Each of the defect's volumes and slopes has 3 methods. Of the 8 that aren't close to zero, they agree on every sign, and their range is a median 4% of the largest size.", "series_in_r²SCAN": {"hydrostatic_pressure": {"volume_change_%": [-1.5, 0.0, 1.5], "pressure_GPa": [1.12, 0.0, -1.04], "lowest_form": {"mean_distance_from_Na_to_its_10_nearest_Ge_Å": [2.765, 2.779, 2.793]}, "saddle": {"mean_distance_from_Na_to_its_6_nearest_Ge_Å": [2.541, 2.553, 2.566]}, "barrier_eV": [1.0, 0.969, 0.938]}, "biaxial_strain_on_(0 0 1)_unless_another_is_named": {"strain_%": [-2.0, -1.0, 0.0, 1.0, 2.0], "stress_GPa": [-3.03, -1.46, 0.0, 1.35, 2.52], "volume_change_per_unit_strain": 1.3, "lowest_form": {"mean_distance_from_Na_to_its_10_nearest_Ge_Å": [2.755, 2.767, 2.779, 2.791, 2.803]}, "saddle": {"mean_distance_from_Na_to_its_6_nearest_Ge_Å": [2.532, 2.543, 2.553, 2.564, 2.575]}, "barrier_eV": [1.019, 0.995, 0.969, 0.941, 0.911]}, "uniaxial_stress_along_[1 1 0]_unless_another_is_named": {"strain_%": [-1.0, 0.0, 1.0], "stress_GPa": [-1.42, 0.0, 1.34], "volume_change_per_unit_strain": 0.64, "lowest_form": {"mean_distance_from_Na_to_its_10_nearest_Ge_Å": [2.773, 2.779, 2.785]}, "saddle": {"direction": ["[1 -1 0]", null, "[1 1 0]"], "mean_distance_from_Na_to_its_6_nearest_Ge_Å": [2.551, 2.553, 2.562]}, "barrier_eV": [0.951, 0.969, 0.926]}}, "run_times": ["r²SCAN relaxation and search for lower states of the perfect supercell, in the DFT code (256 atoms): 252 s on 32 vCPUs (AMD EPYC).", "r²SCAN relaxation and search for lower states, in the DFT code (257 atoms): 254 s on 32 vCPUs (AMD EPYC).", "r²SCAN relaxations and searches for lower states under strain of the perfect supercell, in the DFT code, 4 runs (256 atoms): 372 to 753 s each on 32 vCPUs (AMD EPYC).", "r²SCAN relaxations and searches for lower states under strain, in the DFT code (257 atoms): 2,110 s on 32 vCPUs (AMD EPYC).", "r²SCAN saddle search and search for lower states, in the DFT code (257 atoms): 975 s on 32 vCPUs (AMD EPYC).", "r²SCAN saddle searches and searches for lower states under strain, in the DFT code (257 atoms): 1,711 s on 32 vCPUs (AMD EPYC).", "HSE06 relaxation and search for lower states of the perfect supercell, in the DFT code (256 atoms): 84 s on one H200.", "HSE06 relaxation and search for lower states, in the DFT code (257 atoms): 79 s on one H200.", "HSE06 saddle search and search for lower states, in the DFT code (257 atoms): 91 s on one H200.", "PBEsol relaxation and search for lower states of the perfect supercell, in the DFT code (256 atoms): 150 s on 32 vCPUs (AMD EPYC).", "PBEsol relaxation and search for lower states, in the DFT code (257 atoms): 170 s on 32 vCPUs (AMD EPYC).", "PBEsol saddle search and search for lower states, in the DFT code (257 atoms): 171 s on 32 vCPUs (AMD EPYC)."]}